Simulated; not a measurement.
{"formula": "AgCrHfS4", "space_group": "P2", "property": "refractive index and optical absorption", "method": {"name": "r²SCAN by independent particles, moved to HSE06's gap, without excitons, local fields, phonons or spin–orbit coupling", "program": "dft", "known_error": "We have no test on magnets, and in our tests on 54 other crystals with direct gaps over 1.2 eV, it missed the refractive index measured below the gap by 3% on average."}, "notes": ["In a magnet one shift for all transitions is crude, and those within an ion's own shell, which colour many such crystals, are missing.", "HSE06 can open a false gap in a magnetic chalcogenide, pnictide or intermetallic compound of V, Cr, Fe, Co or Ni that is really a metal, or make a real gap far too wide: in one of our tests three times the measured one.", "The onsets share the error of HSE06's gap. In our tests on 44 magnetic insulators of 3d metals, HSE06 missed the measured gap, mostly an edge of absorption, by 0.7 eV on average, and was usually too wide.", "The remaining notes are on the crystal's structure and ground state.", "r²SCAN can choose the wrong magnetic order, or give one to a crystal that really has none."], "caution": "The crystal's structure or ground state is in some doubt; see the notes after the results.", "values": {"refractive_index_at_long_wavelengths": 2.85, "electronic_permittivity": 8.13, "refractive_index_at_589_nm": 3.35, "refractive_index_at_589_nm_by_polarisation": {"nearly perpendicular to the ab plane": 3.11, "along b": 3.33, "at 10° from a": 3.58}, "birefringence_at_long_wavelengths": 0.22, "birefringence_at_589_nm": 0.464, "abbe_number": null, "onset_of_direct_absorption_at_1_per_μm_eV": 2.19, "onset_above_band_gap_eV": 0.28, "onset_of_direct_absorption_at_10_per_μm_eV": 2.52, "direct_absorption_at_589_nm_per_μm": 0, "efficiency_of_an_ideal_solar_cell_0.5_μm_thick_by_direct_absorption_percent": 16.2}, "structure": {"cell": {"a": 6.168, "b": 7.142, "c": 6.552, "beta": 95.53}, "sites": [["Ag", "1a", 0, 0, 0], ["Ag", "1a", 0, 0.4364, 0], ["Cr", "1b", 0, 0.4087, 0.5], ["Cr", "1d", 0.5, 0.1538, 0.5], ["Hf", "1b", 0, -0.0827, 0.5], ["Hf", "1d", 0.5, 0.6451, 0.5], ["S", "2e", 0.1822, 0.6523, 0.7201], ["S", "2e", 0.1973, 0.1702, 0.7116], ["S", "2e", 0.3054, 0.3935, 0.2919], ["S", "2e", 0.3196, -0.0881, 0.282]], "relaxed_in": "r²SCAN", "starting_structure": "a calculated one from the Materials Project"}, "ground_state": {"method": "r²SCAN", "program": "dft", "energy_above_hull_meV_per_atom": 24, "magnetic_order": "antiferromagnetic"}, "notes_on_the_results": {"notes": ["Every transition is moved up by 0.62 eV, which makes the least direct gap 2.11 eV, as in HSE06. The band gap in HSE06 is 1.92 eV, and without phonons nothing is absorbed between the two.", "The transition across r²SCAN's least direct gap is weak: its Kane energy 2|p|²/m is 0.21 eV, as a mean over polarisations. The first transition at that point whose mean Kane energy is 1 eV or more lies 1.42 eV higher.", "Some polarisation reaches 1 per μm at 2.14 eV, and at 2.25 eV all of them do, a spread of 0.12 eV. The first polarisation lies nearly perpendicular to the bc plane and the last along b, 90° apart.", "Up to 9 eV, the mean ε₂, smoothed by 0.1 eV, has a peak of 9.6 at 3.2 eV.", "The mean index rises by 0.5816 from 656 to 486 nm, for an Abbe number of 4.0, which doesn't count, since the crystal absorbs at or near those wavelengths.", "Sunlight (AM1.5G) offers 16.6 mA/cm² above the band gap of 1.92 eV, of which a film 500 nm thick on a mirror, with no reflection at its front, absorbs 11.0 by direct transitions. With only the radiative loss of a perfect absorber with that gap, a film's efficiency would be 16.2%.", "The remaining notes are on the crystal's structure and ground state.", "The crystal's relaxation moved far from the starting structure.", "Another structure of this formula, one from the Materials Project in space group Imma, lies 21 meV per atom below the crystal.", "Without a U, the gap in r²SCAN of a compound with moments on an open d shell can be several times too narrow."]}, "run_times": {"this_property": ["HSE06 single point with band energies (28 atoms, 16 k-points, bands at 6 k-points, spin-polarised): 1.9 min on 32 vCPUs (AMD EPYC).", "r²SCAN single point with independent-particle optics (28 atoms, 72 k-points, 316 bands, k·p interpolation between the k-points, spin-polarised): 5.8 min on 16 vCPUs (AMD EPYC).", "r²SCAN single point with independent-particle optics (28 atoms, 72 k-points, 1 k-point for the optics, 80 empty bands, spin-polarised): 1.7 min on 16 vCPUs (AMD EPYC).", "Together these used 3.0 vCPU-hours."]}}